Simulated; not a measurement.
{"formula": "HfTi3C2Sb2", "space_group": "P3m1", "property": "Bader charges", "method": {"name": "r²SCAN, with Bader's analysis of the density", "program": "our DFT code", "known_error": "In our tests on over 100 crystals, our DFT code's and VASP's mean charges of an element differed by 0.01 e in the median, and by about 0.3 e at most, in perchlorates, where our DFT code's match a calculation with all the electrons."}, "notes": ["Sites are numbered by element in the order of the structure's list, and are given only where an element's atoms differ by 0.05 e or more.", "A Bader charge is not an oxidation state: in a salt it's usually smaller, and in an alloy it also counts how the atoms share the space.", "Our own script averages the atoms' charges, and gives any maximum of the density on a bond between two like atoms of a non-metal or metalloid to those atoms.", "Electrons between the atoms, as in an electride, count as an atom's unless the density has a maximum there.", "The values leave out spin–orbit coupling."], "structure": {"cell": {"a": 3.289, "c": 13.263}, "sites": [["Hf", "1a", 0, 0, 0], ["Ti", "1a", 0, 0, 0.3378], ["Ti", "1b", "1/3", "2/3", 0.4994], ["Ti", "1b", "1/3", "2/3", 0.8263], ["C", "1c", "2/3", "1/3", 0.4186], ["C", "1c", "2/3", "1/3", 0.9076], ["Sb", "1a", 0, 0, 0.6631], ["Sb", "1b", "1/3", "2/3", 0.1751]], "relaxed_in": "r²SCAN", "starting_structure": "a calculated one from the Open Quantum Materials Database"}, "values": {"mean_charges_e": {"Hf": 1.65, "Ti": 1.51, "C": -2.14, "Sb": -0.96}, "charges_of_unlike_sites_e": {"C1": -2.1, "C2": -2.18}, "mean_basin_volumes_Å3": {"Hf": 13.2, "Ti": 9.8, "C": 14.4, "Sb": 26.5}}, "ground_state": {"method": "r²SCAN", "program": "our DFT code", "energy_above_hull_meV_per_atom": 29, "magnetic_order": "none"}, "run_times": {"this_property": ["Our DFT code, r²SCAN single point with Bader charges (8 atoms, 900 k-points): 35 s on 4 vCPUs (AMD EPYC)."]}}